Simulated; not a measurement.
{"material": "amorphous As₃₃Ge₃₂Te₃₅", "family": "selector and phase-change alloys", "design": {"base": "Te", "second": "As", "second_percent": 33, "third": "Ge", "third_percent": 32, "fourth": null, "fourth_percent": 0}, "nominal_atomic_percent": {"As": 33.0, "Ge": 32.0, "Te": 35.0}, "method": "One cell of this glass, which learned potentials quenched from the melt and DFT then relaxed. One cell's values scatter about the glass's. The melts were cooled under a load, which was chosen to bring six trial glasses near their measured densities. So fast a quench leaves more disorder than a real glass has, and the composition may really crystallise or unmix. VASP then calculated the cells in r²SCAN+rVV10 at one k-point, without spin. A cell counts as relaxed if no force is over 0.15 eV/Å. A learned potential proposes how the ions follow a strain or a field, and directions in which it slides are pinned. That can leave one cell's modulus a fifth too high. The moduli are Voigt's averages, an upper bound. Neighbours are counted within 0.4 Å of the sum of their covalent radii but not across four-membered rings, and their means are over the atoms. The mean bond length averages each kind of bond's median. The formation energy is from the elements' crystals and molecules, whose runs had their own cutoff and k-meshes, with no correction. The electrons' responses are plain r²SCAN's. The spectrum is of independent electrons on a finer mesh, with the empty bands raised by HSE06's shift. Tauc's line is fitted where α is 100,000 to 400,000 per cm. The index is at 1550 nm, from that spectrum alone. The index leaves out the defects' absorption, below the Tauc gap or under 0.25 eV in r²SCAN. A nearly gapless cell's index can be a fifth from the others'.", "check_against_measurements": {"summary": "Against measurements on chalcogenide films and glasses, this method's mean error, and its root-mean-square error in a change, were: density 3% low and 4% (32 cases, and 1 with no value); Young's modulus 14% low and 20% (32 cases); index 7% high and 11% (18 cases); dielectric constant κ 4% high and 24% (8 cases, and 2 with no value); Tauc gap 22% low and 29% (27 cases). Over amorphous materials of all sorts, they were 1% high and 2% for 50 bond lengths, and 1% high and 13% for 53 coordination numbers. Between like materials the Tauc gap did no better than predicting no change. There were too few cases to judge dielectric constant κ. No formation energy or thermal conductivity was compared.", "properties": {"density": {"bar": "met", "least_change_taken_as_resolved": "10%"}, "Young's modulus": {"bar": "missed, with an error in a change of 20%, against a bar of 13% and 44% for predicting no change", "least_change_taken_as_resolved": "22%"}, "refractive index": {"bar": "missed, with an error in a change of 11%, against a bar of 3.5% and 22% for predicting no change", "least_change_taken_as_resolved": "13%"}, "mean bond length": {"bar": "missed, with an error in a change of 2.7% among films, against a bar of 2% and 22% for predicting no change", "least_change_taken_as_resolved": "4%"}, "mean coordination number": {"bar": "missed, with an error in a change of 13% (15% among films), against a bar of 10% and 69% for predicting no change", "least_change_taken_as_resolved": "17%"}}, "failed": {"Tauc gap, between like materials": "an error in a change of 29%, against a bar of 9% and 24% for predicting no change"}}, "doubts": ["Its gap in r²SCAN is under 0.25 eV on the spectrum's finer mesh, and defect levels often inflate such a cell's ε∞, which here is 18.2."], "atoms_in_the_cell": {"As": 32, "Ge": 31, "Te": 34}, "density_g_per_cm3": 5.405, "youngs_modulus_gpa": 33.264, "mean_coordination": 3.01, "mean_bond_length_angstrom": 2.584, "formation_energy_ev_per_atom": 0.077, "refractive_index": 4.533, "tauc_gap_ev": 0.461, "bulk_modulus_gpa": 22.959, "shear_modulus_gpa": 13.216, "electronic_dielectric_constant": 18.173, "hse06_gap_between_levels_at_gamma_ev": 0.538, "failures": [], "structure_from_the_learned_potential": {"cubic_cell_side_angstrom": 14.099, "positions_angstrom": {"As": [[12.728, 2.199, 2.924], [12.247, 3.3, 9.768], [11.53, 12.461, 5.888], [5.098, 4.585, 2.146], [1.096, 5.26, 6.278], [1.873, 12.032, 12.977], [13.616, 1.541, 6.498], [6.231, 3.833, 9.584], [1.527, 4.738, 3.909], [7.093, 5.988, 1.55], [1.065, 12.366, 6.239], [8.402, 10.799, 11.72], [11.827, 10.359, 12.53], [0.424, 9.816, 10.044], [3.361, 12.927, 2.421], [13.718, 6.244, 3.384], [6.702, 13.555, 4.526], [13.072, 3.985, 6.492], [1.15, 1.472, 8.32], [9.962, 12.512, 2.301], [0.435, 2.853, 1.448], [11.9, 11.547, 3.584], [9.708, 9.143, 13.065], [1.642, 13.099, 8.543], [8.487, 3.513, 8.617], [0.782, 0.59, 0.608], [10.612, 7.437, 11.501], [3.243, 0.796, 0.896], [13.585, 11.996, 9.234], [9.771, 10.684, 9.68], [1.931, 7.068, 0.053], [13.216, 10.975, 6.967]], "Ge": [[8.574, 4.306, 2.662], [7.814, 0.914, 6.2], [9.218, 0.762, 2.656], [8.313, 11.734, 3.965], [3.742, 13.652, 12.958], [4.375, 13.002, 5.431], [6.575, 2.925, 3.211], [13.754, 7.616, 13.216], [8.294, 0.95, 8.645], [5.742, 1.931, 11.139], [9.843, 3.571, 10.659], [6.7, 0.606, 2.287], [12.389, 4.323, 4.155], [4.815, 3.832, 7.494], [11.131, 0.102, 11.127], [13.928, 7.592, 6.107], [1.778, 4.432, 10.539], [7.181, 13.976, 10.849], [2.337, 10.296, 6.12], [6.183, 5.726, 11.483], [9.882, 8.749, 5.658], [3.298, 1.902, 7.143], [3.814, 5.744, 3.929], [9.502, 8.253, 9.473], [9.487, 11.098, 6.05], [0.649, 1.522, 4.33], [2.518, 10.301, 11.335], [6.726, 7.862, 3.157], [6.419, 9.486, 11.021], [3.184, 8.095, 12.329], [13.489, 3.931, 13.578]], "Te": [[3.182, 1.37, 11.158], [4.942, 0.051, 7.864], [11.181, 8.957, 3.439], [9.091, 1.436, 12.134], [11.133, 7.491, 7.59], [13.348, 9.903, 0.499], [9.073, 5.463, 12.351], [7.279, 10.181, 2.127], [4.886, 10.43, 5.991], [6.977, 7.636, 9.22], [2.053, 4.591, 13.23], [3.553, 6.47, 10.29], [10.079, 1.469, 5.028], [10.868, 0.245, 8.528], [10.987, 12.692, 13.259], [13.418, 5.595, 10.356], [6.16, 12.933, 13.327], [0.749, 13.276, 2.957], [10.056, 5.425, 4.456], [4.382, 6.22, 6.496], [5.619, 8.36, 13.235], [13.237, 1.587, 11.534], [4.561, 10.953, 9.891], [10.173, 2.804, 1.209], [12.542, 6.045, 0.953], [2.976, 10.813, 0.91], [7.88, 11.481, 8.039], [3.273, 1.974, 4.517], [6.152, 3.415, 13.242], [7.533, 7.604, 5.63], [6.826, 3.367, 5.823], [1.075, 9.09, 4.209], [4.138, 8.16, 3.105], [1.672, 8.589, 8.04]]}}, "structure_relaxed_by_dft": {"cubic_cell_side_angstrom": 14.029, "positions_angstrom": {"As": [[12.456, 1.972, 2.749], [12.145, 3.373, 9.572], [11.473, 12.377, 5.907], [5.005, 4.71, 2.066], [1.035, 4.978, 6.171], [1.954, 11.961, 13.069], [13.523, 1.213, 6.338], [6.136, 4.075, 9.405], [1.608, 4.491, 3.796], [7.071, 6.006, 1.503], [1.031, 12.094, 6.306], [8.459, 10.949, 11.894], [11.905, 10.589, 12.673], [0.347, 9.719, 10.163], [3.37, 13.155, 2.338], [13.637, 5.932, 3.333], [6.463, 13.322, 4.425], [12.985, 3.648, 6.382], [1.06, 1.314, 8.226], [9.892, 12.281, 2.181], [0.242, 2.824, 1.37], [11.869, 11.491, 3.583], [9.776, 9.29, 13.232], [1.59, 12.893, 8.595], [8.399, 3.76, 8.476], [0.7, 0.639, 0.417], [10.743, 7.653, 11.621], [3.149, 1.054, 0.753], [13.431, 11.874, 9.272], [9.801, 10.949, 9.815], [1.971, 6.772, 0.132], [13.061, 10.754, 7.029]], "Ge": [[8.53, 4.273, 2.566], [7.526, 0.766, 6.155], [9.192, 0.612, 2.484], [8.247, 11.694, 3.963], [3.799, 13.721, 12.851], [4.175, 12.601, 5.412], [6.453, 2.932, 2.982], [13.804, 7.544, 13.162], [8.361, 1.264, 8.52], [5.784, 2.131, 10.936], [9.795, 3.654, 10.529], [6.687, 0.524, 2.225], [12.235, 4.028, 4.069], [4.684, 3.798, 7.359], [11.217, 13.867, 11.019], [13.6, 7.23, 5.668], [1.74, 4.45, 10.335], [7.25, 0.132, 10.512], [2.228, 9.969, 6.36], [6.269, 5.808, 11.497], [9.824, 8.7, 5.663], [3.218, 1.753, 7.069], [3.772, 5.746, 3.998], [9.637, 8.469, 9.552], [9.397, 11.057, 6.072], [0.55, 1.246, 4.125], [2.487, 10.179, 11.426], [6.609, 7.849, 3.142], [6.503, 9.574, 11.153], [3.204, 7.951, 12.378], [13.213, 3.879, 13.337]], "Te": [[3.24, 1.439, 10.926], [4.903, 13.885, 7.716], [11.1, 8.915, 3.403], [9.184, 1.451, 11.935], [11.119, 7.47, 7.625], [13.604, 9.872, 0.494], [9.227, 5.579, 12.331], [7.013, 10.23, 2.169], [4.782, 10.138, 6.383], [7.103, 7.843, 9.265], [1.98, 4.355, 13.044], [3.652, 6.425, 10.294], [9.864, 1.218, 4.948], [10.848, 0.733, 8.223], [11.7, 12.976, 13.636], [13.283, 5.644, 10.491], [6.364, 13.535, 13.695], [0.727, 13.006, 2.699], [9.981, 5.246, 4.485], [4.265, 6.283, 6.548], [5.678, 8.244, 13.274], [13.212, 1.68, 11.339], [4.615, 11.131, 10.245], [10.12, 2.748, 1.079], [12.372, 6.117, 0.97], [3.466, 10.95, 0.89], [7.891, 11.609, 8.121], [3.156, 1.772, 4.429], [6.089, 3.521, 13.132], [7.499, 7.49, 5.589], [6.656, 3.238, 5.62], [1.015, 9.016, 4.22], [3.992, 8.145, 3.104], [1.325, 8.288, 8.167]]}}, "run_times": ["melt and quench on a learned NEP in LAMMPS, and an anneal on PET-MAD-S 1.6, 6 runs (97 to 103 atoms): 921 to 1,057 s each on 4 vCPUs (AMD EPYC, Intel Xeon).", "r²SCAN+rVV10 relaxation in VASP, 6 runs (97 to 103 atoms): 532 to 2,332 s each on 16 vCPUs (AMD EPYC).", "r²SCAN response to a field in VASP, with no result, 3 runs: 132 to 6,334 s each on 16 vCPUs (AMD EPYC).", "r²SCAN+rVV10 elastic constants in VASP, 6 runs (97 to 103 atoms): 963 to 1,426 s each on 16 vCPUs (AMD EPYC, Intel Xeon).", "HSE06 levels in VASP, 4 runs (97 to 103 atoms): 159 to 206 s each on 16 vCPUs (AMD EPYC, Intel Xeon).", "r²SCAN optical spectrum in VASP, 4 runs (97 to 103 atoms): 483 to 987 s each on 16 vCPUs (AMD EPYC).", "r²SCAN response to a field in VASP (97 atoms): 2,570 s on 16 vCPUs (AMD EPYC).", "r²SCAN+rVV10 force constants in VASP (97 atoms): 1,935 s on 16 vCPUs (AMD EPYC)."]}